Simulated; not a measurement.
{"subject": "Diffusion of one Bi adatom at a B step (with a triangular microfacet) of Ru(0001)", "series": ["Adatoms at a B step (with a triangular microfacet) of Ru(0001), in which the adatom changes", "Bi adatoms at a B step (with a triangular microfacet) of metals' close-packed faces, in which the substrate's metal changes"], "substrate": "The cell has Ru₁₀₈ and one adatom, in 8.07 × 19.12 Å at 90°, and is 24.6 Å high. It was cut from the hcp crystal (a = 2.691 Å in PBEsol, and r²SCAN+rVV10's c/a of 1.577), with close-packed rows along x, and its lowest 54 atoms are held. The slab is the vicinal (1 0 -1 8) face, whose straight steps have no kinks and lie only four or five rows apart. The clean slab was relaxed in each semilocal method, also from one random shake, which found nothing lower by over 0.02 eV. No other reconstruction was tried, whatever the real face does.", "method": {"PBEsol": "Plane-wave PAW in the DFT code, with a cutoff of 420 eV (the middle of a smooth one), 4 × 2 k-points shifted off Γ, Gaussian smearing of 0.15 eV extrapolated to zero, and a dipole correction. Sites and saddles were run without spin, unless a test of each found a lower magnetic state. Each site and saddle is converged to 0.03 eV/Å on DFT's own forces, and each saddle's DFT curvature along its path is negative or nearly zero, unless a doubt says otherwise. Forces had an SCF tolerance of 1e-6 eV an atom, which is looser than the default. Each energy had the default, and the program's search for lower electronic states. In a magnetic slab that search keeps the order of the slab's moments.", "r²SCAN+rVV10": "Converged in the same way at its own lattice constant (+0.2%), with a cutoff of 450 eV. Its points began at PBEsol's, and it had no search of its own for other sites or paths.", "RPBE": "Converged in the same way at its own lattice constant (+1.6%), with a cutoff of 420 eV. Its points began at PBEsol's, and it had no search of its own for other sites or paths.", "search": "The learned potential PET-MAD-S v1.6.0 and then PET-OMAD-S v1.0.0, corrected to this case's 39 PBEsol points, proposed the structures. From 17 unlike places it found 10 sites and traced 5 paths between sites, and 3 exchanges with one surface atom, of which DFT followed the lowest if it came within about 0.6 eV of the hops. Every energy here is DFT's, but which sites a saddle joins, and the stability of each point in other directions, rest on that corrected potential.", "left_out": "The energies have no zero-point or thermal part, and no spin–orbit coupling. The cell is neutral, and the surface has no defects but those named."}, "known_errors": ["Against 5 measured barriers along steps, r²SCAN+rVV10's median error is 35% (0.27 eV), and against 10 measured Ehrlich–Schwoebel barriers it is 0.15 eV (120% of their mean size), with 0.68 eV the worst. PBEsol's are 39% and 136%, and RPBE's 30% and 98%. Always guessing the median measured value would err by 18% and 0.05 eV (44%), so both miss our marks. It was noticed afterwards that one measured descent probably counts from a trap at the step's brink. Counted so, r²SCAN+rVV10's median error falls to 0.10 eV (85%), which still misses. Real steps have kinks, at which descent can be easier. On flat faces, mostly of metals, r²SCAN+rVV10's barriers have a median error of 26% against 87 measurements, which misses our mark of 20%.", "Against 26 measured adsorption energies of metal atoms, nearly all on metals, r²SCAN+rVV10's median error is 26% (0.53 eV; always guessing the measured median gives 15%), and it binds too strongly in 21. That misses our mark of 10%.", "A harder search from other starts, begun on another potential, was made for 7 random cases of this sort (1 slower one had not ended, and may do worse). It changed none of 27 barriers by over 0.03 eV, and 1 more had a value in only one of the searches. Rearranged structures are only met by chance, and it met one over 0.1 eV below the usual search's lowest in none of those cases.", "In 4 random cases at steps, one more layer with a finer k-mesh and more vacuum changed barriers by a mean of 0.02 eV (4% of their mean size) and at most 0.05 eV, and adsorption energies by a mean of 0.01 eV (1% or less of their mean size) and at most 0.01 eV. It changed one case's Ehrlich–Schwoebel barriers by more, from +0.09 to -0.06 eV by a hop, and from -0.07 to -0.16 by exchange. Wider terraces weren't tried. "], "meanings": "An adsorption energy is from the clean slab and the free atom, and is negative where the atom binds. The terrace's hop runs along the step, between the first and second rows behind the edge's own. A barrier for descending counts from the lowest site at the brink, or from the terrace's if the brink has none. An Ehrlich–Schwoebel barrier is the descent's saddle less that of the terrace's hop. In an exchange the adatom takes the place of an atom of the edge, and pushes it out to the step's foot. Exchange on the terrace and along the foot isn't covered, though on some (100) faces it is the terrace's easier move.", "doubts": ["Some of these results are doubtful; see the notes after them."], "energies_eV": {"barrier for hopping on the terrace": {"PBEsol": 0.174, "r²SCAN+rVV10": 0.188, "RPBE": 0.159}, "barrier for hopping along the step's foot": {"PBEsol": 0.472, "r²SCAN+rVV10": 0.459, "RPBE": 0.399}, "barrier for descending by a hop": {"PBEsol": 0.677, "r²SCAN+rVV10": 0.652, "RPBE": 0.593}, "Ehrlich–Schwoebel barrier, by a hop": {"PBEsol": 0.595, "r²SCAN+rVV10": 0.578, "RPBE": 0.492}, "barrier for descending by exchange": {"PBEsol": 1.135, "r²SCAN+rVV10": 0.96, "RPBE": 1.05}, "Ehrlich–Schwoebel barrier, by exchange": {"PBEsol": 1.053, "r²SCAN+rVV10": 0.886, "RPBE": 0.949}, "energy at the step's foot, from the terrace": {"PBEsol": -0.606, "r²SCAN+rVV10": -0.554, "RPBE": -0.43}, "adsorption energy at the step's foot": {"PBEsol": -5.174, "r²SCAN+rVV10": -4.852, "RPBE": -4.029}}, "agreement_between_methods": ["The barrier for hopping along the step's foot spans 0.073 eV among these 3 methods, or 16% of their mean size.", "The adsorption energy at the step's foot spans 1.145 eV among these 3 methods, or 24% of their mean size.", "Of descent by a hop and descent by exchange, descent by a hop is lower in PBEsol, r²SCAN+rVV10 and RPBE.", "They agree on the sign of each energy that more than one of them gives."], "rates_per_second": {"about": "At 25, 100, 250 and 400 °C, for crossing one copy of that saddle from the site that its barrier counts from, by transition-state theory with no tunnelling or recrossing. Every method takes PBEsol's prefactors, which treat the adatom alone, on a held slab, as a quantum harmonic oscillator. The prefactors haven't been checked against measurements, and an error of 0.1 eV in a barrier changes a rate 49-fold at 25 °C and 5.6-fold at 400 °C.", "hopping on the terrace": {"prefactor": "1.2e12, 1.2e12, 1.2e12, 1.2e12 (from vibrations of 1.5, 1.6 and 3.9 THz at the site, and 2.0 and 3.9 THz across the saddle)", "note": "The barrier is under 3 kT from 400 °C in PBEsol and RPBE. The motion is then no longer by separate hops, and the rate is only a scale.", "PBEsol": "1.3e9, 5.2e9, 2.5e10, 5.8e10", "r²SCAN+rVV10": "7.7e8, 3.4e9, 1.8e10, 4.6e10", "RPBE": "2.4e9, 8.3e9, 3.4e10, 7.5e10", "fastest_over_slowest": "3.1, 2.5, 1.9, 1.6"}, "hopping along the step's foot": {"prefactor": "1.2e12, 1.2e12, 1.2e12, 1.2e12 (from vibrations of 1.6, 2.3 and 3.2 THz at the site, and 3.1 and 3.3 THz across the saddle)", "PBEsol": "1.2e4, 4.9e5, 3.3e7, 3.4e8", "r²SCAN+rVV10": "2.0e4, 7.3e5, 4.4e7, 4.2e8", "RPBE": "2.1e5, 4.7e6, 1.7e8, 1.2e9", "fastest_over_slowest": "17, 9.7, 5, 3.5"}, "descending by a hop": {"prefactor": "1.0e12, 1.0e12, 1.0e12, 1.0e12 (from vibrations of 1.4, 1.7 and 4.0 THz at the site, and 2.2 and 3.9 THz across the saddle)", "PBEsol": "3.7e0, 7.4e2, 3.1e5, 8.8e6", "r²SCAN+rVV10": "9.8e0, 1.6e3, 5.4e5, 1.4e7", "RPBE": "9.8e1, 1.0e4, 2.0e6, 3.7e7", "fastest_over_slowest": "26, 14, 6.4, 4.3"}, "descending by exchange": {"prefactor": "1.2e12, 1.2e12, 1.2e12, 1.2e12 (assumed to be that for hopping on the terrace, so these rates may be tenfold off or more)", "PBEsol": "7.6e-8, 5.5e-4, 1.4e1, 3.7e3", "r²SCAN+rVV10": "6.9e-5, 1.3e-1, 6.6e2, 7.6e4", "RPBE": "2.1e-6, 7.7e-3, 8.9e1, 1.6e4", "fastest_over_slowest": "9.1e2, 2.3e2, 49, 20"}}, "sites_and_saddles_in_PBEsol": {"terrace site": {"nearest_neighbours_A": "2 Ru at 2.71, 1 Ru at 2.75", "distance_beyond_the_edge's_row_A": -3.81, "height_over_the_edge's_row_A": 2.24, "most_displaced_atom_of_the_slab": "Ru, by 0.07 Å", "adatom's_Bader_charge_e": 0.26, "adatom's_Hirshfeld_moment_muB": 0.0, "change_in_the_work_function_eV": -0.2, "atoms_around_the_adatom_A": "Bi 0.00 0.00 0.00; Ru 1.39 -0.27 -2.31; Ru -1.39 -0.27 -2.31; Ru 0.00 2.11 -1.77; Ru 0.00 -2.52 -2.83; Ru 2.70 2.06 -1.81; Ru -2.70 2.06 -1.81"}, "saddle on the terrace": {"energy_over_the_terrace_site_eV": 0.174, "nearest_neighbours_A": "1 Ru at 2.65, 1 Ru at 2.67, 1 Ru at 3.13", "distance_beyond_the_edge's_row_A": -3.34, "height_over_the_edge's_row_A": 2.28, "most_displaced_atom_of_the_slab": "Ru, by 0.05 Å", "adatom's_Bader_charge_e": 0.26, "adatom's_Hirshfeld_moment_muB": 0.0, "change_in_the_work_function_eV": -0.22, "adatom's_rough_share_of_the_motion_along_the_path": 0.98, "atoms_around_the_adatom_A": "Bi 0.00 0.00 0.00; Ru -0.60 -0.72 -2.48; Ru 0.79 1.65 -1.94; Ru -1.88 1.59 -1.92; Ru 2.12 -0.70 -2.43; Ru -0.57 3.79 -1.48; Ru -3.27 -0.70 -2.46"}, "site at the brink": {"energy_over_the_terrace_site_eV": 0.092, "nearest_neighbours_A": "1 Ru at 2.69, 2 Ru at 2.74", "distance_beyond_the_edge's_row_A": -0.76, "height_over_the_edge's_row_A": 2.26, "most_displaced_atom_of_the_slab": "Ru, by 0.03 Å", "adatom's_Bader_charge_e": 0.21, "adatom's_Hirshfeld_moment_muB": 0.0, "change_in_the_work_function_eV": -0.12, "atoms_around_the_adatom_A": "Bi 0.00 0.00 0.00; Ru 0.00 -0.94 -2.52; Ru -1.35 1.26 -2.02; Ru 1.35 1.26 -2.02; Ru -2.71 -0.93 -2.51; Ru 2.71 -0.93 -2.51"}, "saddle of the descent by a hop": {"energy_over_the_terrace_site_eV": 0.769, "nearest_neighbours_A": "2 Ru at 2.61", "distance_beyond_the_edge's_row_A": 1.28, "height_over_the_edge's_row_A": 1.78, "most_displaced_atom_of_the_slab": "Ru, by 0.14 Å", "adatom's_Bader_charge_e": 0.19, "adatom's_Hirshfeld_moment_muB": 0.0, "change_in_the_work_function_eV": -0.11, "adatom's_rough_share_of_the_motion_along_the_path": 0.99, "atoms_around_the_adatom_A": "Bi 0.00 0.00 0.00; Ru -1.47 -0.82 -1.99; Ru 1.47 -0.82 -1.99; Ru 0.00 0.50 -3.78; Ru 0.00 -3.03 -2.49; Ru -1.35 2.74 -3.34; Ru 1.35 2.74 -3.34"}, "saddle of the descent by exchange": {"energy_over_the_terrace_site_eV": 1.227, "nearest_neighbours_A": "1 Ru at 2.67, 1 Ru at 2.71, 1 Ru at 2.79, 1 Ru at 3.06", "distance_beyond_the_edge's_row_A": -0.52, "height_over_the_edge's_row_A": 1.6, "most_displaced_atom_of_the_slab": "Ru, by 1.58 Å, with its neighbours 1 Ru at 2.37, 1 Ru at 2.60, 1 Ru at 2.64, 1 Bi at 2.67, 1 Ru at 2.71 Å", "adatom's_Bader_charge_e": 0.17, "adatom's_Hirshfeld_moment_muB": 0.0, "change_in_the_work_function_eV": -0.14, "adatom's_rough_share_of_the_motion_along_the_path": 0.22, "atoms_around_the_adatom_A": "Bi 0.00 0.00 0.00; Ru -0.46 2.37 -1.13; Ru 1.32 -1.39 -1.91; Ru -1.52 -1.36 -1.90; Ru 2.57 0.88 -1.40; Ru -2.75 0.95 -1.44; Ru -0.11 -0.08 -3.75; Ru 1.18 2.21 -3.13"}, "site at the step's foot": {"energy_over_the_terrace_site_eV": -0.606, "nearest_neighbours_A": "3 Ru at 2.83, 2 Ru at 2.87", "distance_beyond_the_edge's_row_A": 2.49, "height_over_the_edge's_row_A": 0.29, "most_displaced_atom_of_the_slab": "Ru, by 0.06 Å", "adatom's_Bader_charge_e": 0.22, "adatom's_Hirshfeld_moment_muB": 0.0, "change_in_the_work_function_eV": -0.08, "atoms_around_the_adatom_A": "Bi 0.00 0.00 0.00; Ru 1.37 1.24 -2.14; Ru -1.37 1.24 -2.14; Ru 0.00 -1.05 -2.63; Ru 1.36 -2.39 -0.80; Ru -1.36 -2.39 -0.80; Ru 2.70 -1.02 -2.59; Ru -2.70 -1.02 -2.59; Ru 0.00 3.55 -1.66"}, "saddle along the step's foot": {"energy_over_the_terrace_site_eV": -0.134, "nearest_neighbours_A": "1 Ru at 2.63, 1 Ru at 2.64, 2 Ru at 3.12", "distance_beyond_the_edge's_row_A": 2.49, "height_over_the_edge's_row_A": 0.38, "most_displaced_atom_of_the_slab": "Ru, by 0.17 Å", "adatom's_Bader_charge_e": 0.31, "adatom's_Hirshfeld_moment_muB": 0.0, "change_in_the_work_function_eV": -0.11, "adatom's_rough_share_of_the_motion_along_the_path": 0.97, "atoms_around_the_adatom_A": "Bi 0.00 0.00 0.00; Ru 0.00 1.31 -2.28; Ru 0.00 -2.50 -0.86; Ru 1.34 -0.99 -2.64; Ru -1.34 -0.99 -2.64; Ru 2.69 -2.36 -0.90; Ru -2.69 -2.36 -0.90; Ru 2.70 1.26 -2.23; Ru -2.70 1.26 -2.23"}}, "clean_surface": {"work_function_eV": {"PBEsol": 4.85, "r²SCAN+rVV10": 4.81, "RPBE": 4.54}, "largest_Hirshfeld_moment_of_an_atom_muB": {"PBEsol": 0.0, "r²SCAN+rVV10": 0.88, "RPBE": 0.0}}, "free_atom": {"moment_muB": {"PBEsol": 3.0, "r²SCAN+rVV10": 3.0, "RPBE": 3.0}}, "notes_on_the_results": {"doubts": ["For the saddle of the descent by exchange, the program warned in r²SCAN+rVV10 that it couldn't confirm the electronic state as the lowest.", "The clean slab is magnetic in r²SCAN+rVV10 (up to 0.88 μB on an atom), but not in PBEsol and RPBE. That magnetism may be an error of the functional, which its values then carry."]}, "run_times": ["r²SCAN+rVV10 relaxation of a bulk metal in the DFT code (2 atoms): 12 s on 8 vCPUs (AMD EPYC).", "r²SCAN+rVV10 relaxation of a clean slab (108 atoms): 201 s on one H100.", "PBEsol relaxation of a bulk metal in the DFT code (2 atoms): 8 s on 8 vCPUs (AMD EPYC).", "PBEsol relaxation of a clean slab, 2 runs (108 atoms): 13 to 35 s each on one H100.", "search for sites and paths on the learned potential PET-MAD-S v1.6.0 (109 atoms): 569 s on 8 vCPUs (AMD EPYC).", "PBEsol single points that steer the search in the DFT code, 6 runs (109 atoms): 11 to 32 s each on one H100.", "search for sites and paths on the learned potential PET-OMAD-S v1.0.0, corrected to the DFT points so far, 4 runs (109 atoms): 224 to 306 s each on 8 vCPUs (AMD EPYC, Intel Xeon).", "PBEsol points that settle a minimum, and its search for lower states, in the DFT code, 4 runs (109 atoms): 35 to 59 s each on one H100.", "PBEsol points that settle a saddle, and its search for lower states, in the DFT code, 4 runs (109 atoms): 39 to 51 s each on one H100.", "PBEsol single point of a clean slab, with the search for lower states, in the DFT code (108 atoms): 27 s on one H100.", "PBEsol states of a free atom in the DFT code (1 atoms): 13 s on 8 vCPUs (AMD EPYC).", "PBEsol single points for the adatom's vibrations in the DFT code, 6 runs (109 atoms): 26 to 52 s each on one H100.", "r²SCAN+rVV10 single point of a clean slab, with the search for lower states, in the DFT code (108 atoms): 150 s on one H100.", "r²SCAN+rVV10 states of a free atom in the DFT code (1 atoms): 44 s on 8 vCPUs (AMD EPYC).", "r²SCAN+rVV10 points that settle a minimum, and its search for lower states, in the DFT code, 3 runs (109 atoms): 117 to 262 s each on one H100.", "r²SCAN+rVV10 points that settle a saddle, and its search for lower states, in the DFT code, 4 runs (109 atoms): 98 to 287 s each on one H100.", "RPBE relaxation of a bulk metal in the DFT code (2 atoms): 8 s on 8 vCPUs (AMD EPYC).", "RPBE relaxation of a clean slab, 2 runs (108 atoms): 15 to 30 s each on one H100.", "RPBE single point of a clean slab, with the search for lower states, in the DFT code (108 atoms): 28 s on one H100.", "RPBE states of a free atom in the DFT code (1 atoms): 14 s on 8 vCPUs (AMD EPYC).", "RPBE points that settle a minimum, and its search for lower states, in the DFT code, 3 runs (109 atoms): 36 to 46 s each on one H100.", "RPBE points that settle a saddle, and its search for lower states, in the DFT code, 4 runs (109 atoms): 40 to 91 s each on one H100."]}